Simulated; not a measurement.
{"material": "Pm-3m Sc₃InN(100) on Pm-3m RuAl(100)", "family": "joints between two conductors", "design": {"substrate": "RuAl", "film": "Sc3InN", "fit": 1}, "method": "One abrupt interface between two stoichiometric slabs in vacuum, at 0 K, with the film strained to the substrate. Indices are on the axes of each space group's standard setting. Each crystal was relaxed beforehand in r²SCAN+rVV10 in VASP. The learned potential PET-MAD ranked its faces and endings, and with D3 chose the arrangement, and but for magnetic metals and some other magnets set the film's thinning and inner displacements and each slab's far face, which DFT holds as they are. r²SCAN+rVV10 in our DFT code (PAW, 480 eV, dipole correction) relaxed up to 6 Å on each side of the interface, and the same atoms of each slab alone, for up to three pairs of endings. The values are those of the pair with the highest work of separation less the cost of its two cuts, which is the potential's less what the bare slabs gain in DFT.", "check_against_measurements": {"summary": "The works were compared with published values for 30 pairs. The 6 pairs of solid elements, whose values rest on estimated surface energies, were 0.27 J/m² off (root mean square), but the 24 of a metal on a carbide, nitride or boride, mostly measured as liquid drops and then raised by 28% (the median by which the solid metals' calculated surface energies exceed their liquids' measured surface tensions), were 1.3 J/m² too high on average, and their differences hardly beat predicting none (1.15 against 1.26 J/m²). The work functions of 41 faces, nearly all of elements, were 0.31 eV off, and 0.11 eV too low on average. Works between other compounds, and the distance, are unchecked. About a fifth of the library was added after this comparison: most of its magnets, ordered alloys and semimetals, every crystal of over 24 atoms, and those with Pr, Nd or a noble gas.", "properties": {"work of separation": {"bar": "missed, with an error in a change of 1.18 J/m², against a bar of 0.45 and 1.44 for predicting no change", "least_change_taken_as_resolved": "1.45 J/m²"}, "contact potential": {"bar": "missed, with an error in a change of 0.41 eV, against a bar of 0.30 and 0.82 for predicting no change", "least_change_taken_as_resolved": "0.45 eV"}}}, "warnings": ["Nothing tests how far the two crystals would react in time, or whether this interface could be grown. Other faces, endings or oxygen contents can give very different values."], "substrate": {"formula": "RuAl", "space_group": "Pm-3m", "lattice_lengths_A": [2.979, 2.979, 2.979], "face": "(100)", "cells_in_the_ending": 1, "outer_planes_before_relaxing": "Ru, Al at 1.5 Å, Ru at 3.0 Å", "on_the_relaxed_bare_face": "each element's outermost atom lies at a depth of 0.0 Å for Ru and 1.4 Å for Al", "bare_work_function_eV": 4.39}, "film": {"formula": "Sc3InN", "space_group": "Pm-3m", "lattice_lengths_A": [4.453, 4.453, 4.453], "face": "(100)", "cells_in_the_ending": 1, "outer_planes_before_relaxing": "Sc₂N, ScIn at 2.2 Å", "on_the_relaxed_bare_face": "each element's outermost atom lies at a depth of 0.0 Å for Sc, 0.1 Å for N and 2.3 Å for In", "note": "The lattice lengths are the unstrained crystal's, and the bare levels the strained film's.", "bare_work_function_eV": 3.38}, "fit": "4 cells of Sc₃InN(100) on 9 of RuAl(100), with [001] along [010], in 79.9 Å² and 132 atoms; the film is strained by +0.3% and +0.3% in the plane and +0.0% along its normal", "values": {"work_of_separation_J_per_m2": 4.35, "shortest_distance_across_A": 2.3, "contact_potential_eV": -1.0}, "standard_errors": {}, "definitions": {"work_of_separation_J_per_m2": "The energy to part the interface into two relaxed slabs, with the film still strained.", "shortest_distance_across_A": "The shortest distance between an atom of the substrate and one of the film.", "contact_potential_eV": "The film's work function less the substrate's, on the bare faces that join."}, "search": ["the learned potential PET-MAD, with D3's dispersion, relaxed 32 placings of 4 pairs of endings, and has a work of separation of 4.49 J/m² for this one", "RuAl ends, before relaxing and in one cell of its face, in Ru, Al at 1.5 Å, Ru at 3.0 Å", "Sc₃InN ends, before relaxing and in one cell of its face, in Sc₂N, ScIn at 2.2 Å"], "other_endings": ["in the same DFT with Sc₃InN ending in ScIn, Sc₂N at 2.2 Å, which ranks 0.78 J/m² behind: contact potential −0.77 eV and work of separation 3.57 J/m², with a bare work function of 3.61 eV for Sc₃InN and Sc–Ru nearest across (its joined cell's furthest atom, of In, moved 0.52 Å)"], "bonding": "shortest distance across 2.30 Å (N–Ru, the film's atom first); contacts within 1.17 times their covalent radii and 0.7 Å of both atoms' shortest: N–Ru 5.0 per nm² at 2.30 Å, Sc–Ru 20.0 per nm² at 2.37–2.84 Å", "structure": {"cell_A": [[8.936, 0.0, 0.0], [0.0, 8.936, 0.0], [0.0, 0.0, 38.4]], "symbols": "Al Ru Al Ru Al Ru Al Ru Al Ru Al Ru Al Ru Al Ru Al Ru Al Ru Al Ru Al Ru Al Ru Al Ru Al Ru Al Ru Al Ru Al Ru Al Ru Al Ru Al Ru Al Ru Al Ru Al Ru Al Ru Al Ru Al Ru Al Ru Al Ru Al Ru Al Ru Al Ru Al Ru Al Ru Al Ru Al Ru Sc In Sc Sc N Sc In Sc Sc N Sc In Sc Sc N Sc In Sc Sc N Sc In Sc Sc N Sc In Sc Sc N Sc In Sc Sc N Sc In Sc Sc N Sc In Sc Sc N Sc In Sc Sc N Sc In Sc Sc N Sc In Sc Sc N", "substrate_atoms": 72, "positions_from_the_learned_potential_A": [[1.49, 1.49, 7.53], [0.0, 8.93, 8.8], [1.49, 1.49, 10.36], [0.0, 8.94, 11.8], [1.49, 1.49, 13.29], [8.93, 8.93, 14.76], [1.52, 1.52, 16.25], [0.14, 0.14, 17.81], [1.49, 4.47, 7.53], [0.0, 2.98, 8.8], [1.49, 4.47, 10.36], [0.0, 2.98, 11.8], [1.49, 4.47, 13.29], [8.93, 2.98, 14.79], [1.52, 4.44, 16.25], [8.69, 2.98, 17.61], [1.49, 7.45, 7.53], [0.0, 5.96, 8.8], [1.49, 7.45, 10.36], [0.0, 5.96, 11.8], [1.5, 7.45, 13.28], [8.93, 5.96, 14.76], [1.33, 7.45, 16.18], [0.14, 5.82, 17.81], [4.47, 1.49, 7.53], [2.98, 8.93, 8.8], [4.47, 1.49, 10.36], [2.98, 8.94, 11.8], [4.47, 1.49, 13.29], [2.98, 8.93, 14.79], [4.44, 1.52, 16.24], [2.97, 8.69, 17.61], [4.47, 4.47, 7.53], [2.98, 2.98, 8.8], [4.47, 4.47, 10.36], [2.98, 2.98, 11.8], [4.47, 4.47, 13.29], [2.98, 2.98, 14.77], [4.44, 4.44, 16.25], [2.98, 2.98, 17.83], [4.47, 7.45, 7.53], [2.98, 5.96, 8.8], [4.47, 7.45, 10.36], [2.98, 5.96, 11.8], [4.46, 7.45, 13.28], [2.98, 5.96, 14.79], [4.63, 7.45, 16.18], [2.98, 6.2, 17.6], [7.45, 1.49, 7.53], [5.96, 8.93, 8.8], [7.45, 1.49, 10.36], [5.96, 8.94, 11.8], [7.45, 1.5, 13.28], [5.97, 8.93, 14.76], [7.45, 1.33, 16.18], [5.81, 0.14, 17.81], [7.45, 4.47, 7.53], [5.96, 2.98, 8.8], [7.45, 4.47, 10.36], [5.96, 2.98, 11.8], [7.45, 4.46, 13.28], [5.96, 2.98, 14.79], [7.45, 4.63, 16.18], [6.19, 2.98, 17.6], [7.45, 7.45, 7.53], [5.96, 5.96, 8.8], [7.45, 7.45, 10.36], [5.96, 5.96, 11.8], [7.45, 7.45, 13.28], [5.97, 5.97, 14.76], [7.45, 7.45, 16.48], [5.82, 5.82, 17.81], [5.22, 0.74, 30.87], [2.98, 2.97, 30.78], [5.22, 2.97, 28.7], [2.98, 0.74, 28.71], [5.22, 0.74, 28.69], [5.22, 0.74, 26.49], [2.98, 2.98, 26.45], [5.22, 2.98, 24.27], [2.98, 0.75, 24.27], [5.22, 0.74, 24.27], [5.24, 0.73, 22.01], [2.98, 2.98, 22.14], [5.09, 2.98, 19.7], [2.99, 0.88, 19.69], [5.24, 0.72, 19.95], [0.75, 0.74, 30.87], [7.45, 2.97, 30.78], [0.75, 2.97, 28.7], [7.45, 0.74, 28.71], [0.75, 0.74, 28.69], [0.75, 0.74, 26.49], [7.45, 2.98, 26.45], [0.75, 2.98, 24.27], [7.45, 0.75, 24.27], [0.75, 0.74, 24.27], [0.74, 0.73, 22.01], [7.45, 2.98, 22.08], [0.88, 2.98, 19.69], [7.45, 0.9, 19.68], [0.73, 0.72, 19.95], [5.22, 5.21, 30.87], [2.98, 7.44, 30.78], [5.22, 7.44, 28.7], [2.98, 5.21, 28.71], [5.22, 5.21, 28.69], [5.22, 5.21, 26.49], [2.98, 7.44, 26.45], [5.22, 7.45, 24.27], [2.98, 5.21, 24.27], [5.22, 5.21, 24.27], [5.24, 5.23, 22.01], [2.98, 7.44, 22.08], [5.06, 7.44, 19.69], [2.98, 5.08, 19.69], [5.24, 5.23, 19.95], [0.75, 5.21, 30.87], [7.45, 7.44, 30.78], [0.75, 7.44, 28.7], [7.45, 5.21, 28.71], [0.75, 5.21, 28.69], [0.75, 5.21, 26.49], [7.45, 7.44, 26.45], [0.75, 7.45, 24.27], [7.45, 5.21, 24.27], [0.75, 5.21, 24.27], [0.74, 5.23, 22.01], [7.45, 7.44, 22.03], [0.91, 7.44, 19.68], [7.45, 5.05, 19.68], [0.73, 5.23, 19.95]], "relaxed_positions_A": [[1.49, 1.49, 7.53], [0.0, 8.93, 8.8], [1.49, 1.49, 10.36], [0.0, 8.94, 11.8], [1.48, 1.48, 13.31], [8.92, 8.92, 14.78], [1.52, 1.52, 16.26], [0.15, 0.15, 17.85], [1.49, 4.47, 7.53], [0.0, 2.98, 8.8], [1.49, 4.47, 10.36], [0.0, 2.98, 11.8], [1.48, 4.48, 13.31], [8.94, 2.98, 14.79], [1.52, 4.44, 16.26], [8.68, 2.98, 17.66], [1.49, 7.45, 7.53], [0.0, 5.96, 8.8], [1.49, 7.45, 10.36], [0.0, 5.96, 11.8], [1.5, 7.45, 13.3], [8.92, 5.97, 14.78], [1.33, 7.45, 16.22], [0.15, 5.81, 17.85], [4.47, 1.49, 7.53], [2.98, 8.93, 8.8], [4.47, 1.49, 10.36], [2.98, 8.94, 11.8], [4.48, 1.48, 13.31], [2.98, 8.94, 14.79], [4.44, 1.52, 16.25], [2.98, 8.68, 17.66], [4.47, 4.47, 7.53], [2.98, 2.98, 8.8], [4.47, 4.47, 10.36], [2.98, 2.98, 11.8], [4.48, 4.48, 13.31], [2.98, 2.98, 14.76], [4.44, 4.44, 16.26], [2.98, 2.98, 17.85], [4.47, 7.45, 7.53], [2.98, 5.96, 8.8], [4.47, 7.45, 10.36], [2.98, 5.96, 11.8], [4.46, 7.45, 13.3], [2.98, 5.96, 14.79], [4.63, 7.45, 16.22], [2.98, 6.21, 17.66], [7.45, 1.49, 7.53], [5.96, 8.93, 8.8], [7.45, 1.49, 10.36], [5.96, 8.94, 11.8], [7.45, 1.5, 13.3], [5.98, 8.92, 14.78], [7.45, 1.33, 16.22], [5.81, 0.15, 17.85], [7.45, 4.47, 7.53], [5.96, 2.98, 8.8], [7.45, 4.47, 10.36], [5.96, 2.98, 11.8], [7.45, 4.46, 13.3], [5.96, 2.98, 14.79], [7.45, 4.63, 16.22], [6.21, 2.98, 17.66], [7.45, 7.45, 7.53], [5.96, 5.96, 8.8], [7.45, 7.45, 10.36], [5.96, 5.96, 11.8], [7.45, 7.45, 13.28], [5.98, 5.97, 14.78], [7.45, 7.45, 16.53], [5.81, 5.81, 17.85], [5.22, 0.74, 30.94], [2.98, 2.97, 30.85], [5.22, 2.97, 28.78], [2.98, 0.74, 28.78], [5.22, 0.74, 28.76], [5.22, 0.74, 26.56], [2.98, 2.98, 26.52], [5.22, 2.98, 24.34], [2.98, 0.75, 24.34], [5.22, 0.74, 24.34], [5.22, 0.74, 22.08], [2.98, 2.98, 22.2], [5.09, 2.98, 19.74], [2.98, 0.87, 19.74], [5.25, 0.71, 20.0], [0.75, 0.74, 30.94], [7.45, 2.97, 30.85], [0.75, 2.97, 28.78], [7.45, 0.74, 28.78], [0.75, 0.74, 28.76], [0.75, 0.74, 26.56], [7.45, 2.98, 26.52], [0.75, 2.98, 24.34], [7.45, 0.75, 24.34], [0.75, 0.74, 24.34], [0.74, 0.74, 22.08], [7.45, 2.98, 22.17], [0.87, 2.98, 19.74], [7.45, 0.89, 19.75], [0.71, 0.71, 20.0], [5.22, 5.21, 30.94], [2.98, 7.44, 30.85], [5.22, 7.44, 28.78], [2.98, 5.21, 28.78], [5.22, 5.21, 28.76], [5.22, 5.21, 26.56], [2.98, 7.44, 26.52], [5.22, 7.45, 24.34], [2.98, 5.21, 24.34], [5.22, 5.21, 24.34], [5.22, 5.22, 22.08], [2.98, 7.45, 22.17], [5.07, 7.45, 19.75], [2.98, 5.09, 19.74], [5.25, 5.25, 20.0], [0.75, 5.21, 30.94], [7.45, 7.44, 30.85], [0.75, 7.44, 28.78], [7.45, 5.21, 28.78], [0.75, 5.21, 28.76], [0.75, 5.21, 26.56], [7.45, 7.44, 26.52], [0.75, 7.45, 24.34], [7.45, 5.21, 24.34], [0.75, 5.21, 24.34], [0.74, 5.22, 22.08], [7.45, 7.45, 22.13], [0.9, 7.45, 19.75], [7.45, 5.07, 19.75], [0.71, 5.25, 20.0]], "largest_force_eV_per_A": 0.071}, "run_times": ["structure search with the learned potential PET-MAD and D3 (132 atoms): 324 s on 16 vCPUs (AMD EPYC).", "r²SCAN+rVV10 relaxation of a slab in our DFT code, 5 runs (60 to 132 atoms): 44 to 220 s each on 16 vCPUs (Intel Xeon).", "r²SCAN+rVV10 single point of a slab in our DFT code, 5 runs (60 to 132 atoms): 54 to 394 s each on 16 vCPUs (AMD EPYC, Intel Xeon)."]}